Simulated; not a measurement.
{"formula": "WH2Br6", "space_group": "C2/c", "property": "orbital make-up of the electronic states", "method": {"name": "r²SCAN+U+rVV10 (U = 3 eV on W), with Löwdin's projections of the states", "program": "our DFT code", "known_error": "In our tests on eleven compounds of Cr to Ni, VASP's U, which acts on other orbitals than our DFT code's, gave the d states 1 to 9 points more of the valence edge, in one made the lowest empty state another band's, and moved the d states' centre up by up to 0.4 eV and the anion's p down by up to 0.6 in the five where those were compared, while another choice of orbitals often changes a share by 10 to 60% of itself."}, "notes": ["Our DFT code projects the states on free atoms' orbitals, made orthogonal by Löwdin's method, and our own script averages over energy, so counts and shares are approximate.", "A shell's centre is the mean energy of the middle 80% of its filled states, over all its element's atoms, and its marks are the means around their 10% and 90% points. Its count includes its share of the bonds, so a formally empty shell has one too.", "Energies are from the valence-band top, and states are counted down to −12 eV, or −17 for W 5d and Br 4p. A shell may have gaps between its marks, so its centre is a mean and needn't be a level. Weight in a distant band can pull a mark far out, and the centre too.", "The U lowers the filled states of the shell that it acts on and raises the empty ones, so these figures depend on its size.", "The shares of the highest filled and the lowest empty state are means over any states that are degenerate with them. Those within 0.3 eV can differ, since a flatter band nearby can outweigh that state.", "The rest of the states lies in shells that aren't named, such as most elements' outer s, or in no orbital, as between the atoms. Most metals' empty p shells aren't projected on, so their neighbours' counts and shares take in part of that weight.", "These states are calculated without spin–orbit coupling, which would split Br 4p and W 5d.", "The remaining notes are on the crystal's structure and ground state.", "The magnetic orders were compared without spin–orbit coupling, which is strong on W, and can change which is lowest.", "r²SCAN+U+rVV10 can choose the wrong magnetic order, or give one to a crystal that really has none."], "caution": "The crystal's structure or ground state is in some doubt; see the notes after the results.", "structure": {"cell": {"a": 12.949, "b": 11.391, "c": 6.493, "beta": 95.33}, "sites": [["W", "4e", 0, 0.0942, 0.25], ["H", "8f", 0.1259, 0.4798, 0.4463], ["Br", "8f", 0.1091, 0.0786, 0.6083], ["Br", "8f", 0.1211, 0.2357, 0.1236], ["Br", "8f", 0.1298, 0.4084, 0.6305]], "relaxed_in": "r²SCAN+U+rVV10 (U = 3 eV on W)", "starting_structure": "a calculated one from the Alexandria database"}, "values": {"filled_shells": {"W 5d": {"electrons_per_atom": 4.4, "centre_eV": -3.38, "lower_mark_eV": null, "upper_mark_eV": -0.7}, "H 1s": {"electrons_per_atom": 0.5, "centre_eV": -5.3, "lower_mark_eV": -5.8, "upper_mark_eV": -4.4}, "Br 4p": {"electrons_per_atom": 5.3, "centre_eV": -2.38, "lower_mark_eV": -4.9, "upper_mark_eV": -0.8}}, "shares_within_0.3_eV_of_the_valence_band_top_percent": {"Br 4p": 73, "W 5d": 26, "the rest": 1}, "shares_within_0.3_eV_of_the_conduction_band_bottom_percent": {"W 5d": 65, "Br 4p": 33, "the rest": 2}, "shares_of_the_highest_filled_state_percent": {"Br 4p": 75, "W 5d": 24, "the rest": 1}, "shares_of_the_lowest_empty_state_percent": {"W 5d": 64, "Br 4p": 34, "the rest": 2}}, "ground_state": {"method": "r²SCAN+U+rVV10", "program": "our DFT code", "energy_above_hull_meV_per_atom": 15, "magnetic_order": "antiferromagnetic", "kind_of_order_is_decided_in_this_method": false}, "notes_on_the_results": {"notes": ["Part of W 5d lies far down, among the s bands, which pull its lower mark down to −7.4 eV, so that isn't given as a value.", "The remaining notes are on the crystal's structure and ground state.", "The magnetic order is undecided, since the lowest states are too close to rank with confidence.", "The electrons with a U may settle in several states, and this is the lowest that a search found in this cell.", "A U works against bonds between atoms of Mo or W, and favours moments in their place. In this crystal, atoms of Mo or W have moments, and their polyhedra share edges or faces. Not all such neighbours really bond. But if these do, their moments, their couplings and the gap may be false, and a form with shorter bonds may be more stable.", "The gap in r²SCAN+U+rVV10 may be too narrow, but a U on Mo or W can also open a gap in a crystal that is really a metal."]}, "run_times": {"this_property": ["Our DFT code, r²SCAN+U+rVV10 single point with density of states (36 atoms, 36 k-points, 225-point k-mesh for the density of states, spin-polarised): 3.5 min on 16 vCPUs (Intel Xeon)."]}}